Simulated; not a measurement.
{"formula": "Tl4USe4", "space_group": "C2/m", "property": "magnetic ordering temperature, exchange couplings and magnons", "method": {"name": "r²SCAN+rVV10 fit to collinear orders' energies, with a classical Monte Carlo", "program": "The DFT code and UppASD 6.0.2", "known_error": "Our tests had too few crystals with such spins to give its error."}, "notes": ["These values belong to the calculated collinear order, which may well not be the real one, and another order would have others.", "The couplings are from the energies of collinear orders, with the relaxed crystal held. 14 runs were made, in cells of up to 36 atoms. The k-meshes have 18 to 48 points.", "The Curie–Weiss temperature is much rougher than an ordering temperature, and can have the wrong sign where couplings compete.", "With the same couplings, quantum spins S would have mean-field and Curie–Weiss temperatures (S + 1)/S times as large as these classical ones.", "The remaining notes are on the crystal's structure and ground state.", "A partly filled 5f shell has several states in r²SCAN, and a calculation can end in one that is up to 0.1 eV per atom above the lowest, with another gap and another ranking of the magnetic orders.", "The ground state's moments on uranium are the spins alone, without the orbital moments that spin–orbit coupling brings. The real moments on uranium, and their order, may be quite different, or they may vanish.", "r²SCAN puts the filled 5f levels of uranium too high and the empty ones too low, so the real gap may be much wider than r²SCAN's. The ground state leaves out spin–orbit coupling, which may narrow or close its gap.", "r²SCAN+rVV10 can choose the wrong magnetic order, or give one to a crystal that really has none."], "caution": "Some of these results are doubtful; see the notes after them.", "structure": {"cell": {"a": 14.103, "b": 4.273, "c": 10.572, "beta": 120.98}, "sites": [["Tl", "4i", 0.1875, 0, 0.76], ["Tl", "4i", 0.4211, 0, 0.5994], ["U", "2a", 0, 0, 0], ["Se", "4i", 0.1715, 0, 0.2955], ["Se", "4i", 0.3923, 0, 0.0603]], "relaxed_in": "r²SCAN+rVV10", "starting_structure": "a calculated one from the Alexandria database"}, "values": {"curie_temperature_K": null}, "ground_state": {"method": "r²SCAN+rVV10", "program": "dft", "energy_above_hull_meV_per_atom": 0, "magnetic_order": "ferromagnetic", "kind_of_order_is_decided_in_this_method": false}, "notes_on_the_results": {"notes": ["Because of the f moments of U, none of the figures below is given as a value.", "They are fitted to E = −Σ J e·e over pairs of unit vectors, so a positive J favours parallel spins. There are 4 couplings, out to 9.5 Å, which take in those of longer bonds. Of the couplings, 2 are too small to tell from none, and taken as none. The fit misses the energies by 0.51 meV per spin, where those energies span 11 meV per spin. So large a misfit could hide weak couplings that matter, so the results are rough. The spins are U 2.0 μB, by the orders' net moments. Spin–orbit coupling is left out, and the functional describes the f moments of U badly, so what follows may be far from the truth.", "The chief couplings in meV, each with the first atom's number of such neighbours: U–U +5.03 (2 at 4.27 Å), +0.40 (4 at 7.37 Å).", "All of one atom's couplings add up to: U +11.7 meV.", "In the model this order is stable against every small turn, so no spiral, canting or other order lies lower.", "In a classical Monte Carlo (UppASD) it orders at 14 K, against 45 K in mean field. In one direction its order has next to no stiffness, since its layers or chains are hardly coupled or since couplings cancel, and a lone layer or chain of such spins never quite orders. So the Monte Carlo's figure is only an estimate: the temperature at which the order spreads across the finite sample that was simulated, or across one of its layers. Whether and where the real crystal orders would depend on its anisotropy and on quantum fluctuations, which are left out. The Curie–Weiss temperature is +45 K for these classical spins.", "Magnons, by UppASD's linear spin-wave theory without anisotropy: their band is 22 meV wide, and some spins twist almost freely, at least in one direction, so no stiffness is given for the long waves.", "The remaining notes are on the crystal's structure and ground state.", "The magnetic order is undecided, since the lowest states are too close to rank with confidence."]}, "run_times": {"this_property": ["r²SCAN+rVV10 single point, 14 runs (spin-polarised): from 22 s (18 atoms, 36 k-points) to 85 s (36 atoms, 20 k-points) on 16 vCPUs, summing to 11 min.", "UppASD, classical Heisenberg Monte Carlo temperature scan with the model's ground state and spin waves (1 spin and 3 couplings per cell, supercells of some thousands of spins): 13 s on 16 vCPUs (Intel Xeon).", "Together these used 2.9 vCPU-hours."]}}